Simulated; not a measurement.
{"formula": "Sc2AgGe2", "space_group": "P4/mbm", "property": "plasma frequency and Fermi velocity", "method": {"name": "r²SCAN", "program": "The DFT code and BoltzTraP2 26.3.1", "known_error": "In our tests on 28 metals, its plasma frequencies missed the measured ones by 13% in the median and were mostly too high, most of all in the magnets Fe and FeSn, at 1.7 and 2.6 times the measured."}, "notes": ["BoltzTraP2 interpolated the bands from 120 irreducible k-points. The sums over the Fermi surface are at 300 K, without spin–orbit coupling. The plasma frequency is Drude's, unscreened. All electrons are taken to have one mean free path λ, which isn't calculated. Correlations that make electrons heavier are left out."], "structure": {"cell": {"a": 6.842, "c": 3.997}, "sites": [["Sc", "4g", 0.1743, 0.6743, 0], ["Ag", "2b", 0, 0, 0.5], ["Ge", "4h", 0.372, 0.872, 0.5]], "relaxed_in": "r²SCAN", "starting_structure": "a calculated one from the Alexandria database"}, "values": {"plasma_frequency_eV": 3.69, "rms_fermi_velocity_1e5_m_per_s": 4.41, "resistivity_times_mean_free_path_1e-16_ohm_m2": 17.3, "lowest_plasma_frequency_eV": 3.46, "highest_plasma_frequency_eV": 3.81, "resistivity_times_mean_free_path_along_best_axis_1e-16_ohm_m2": 16.4, "resistivity_times_mean_free_path_along_worst_axis_1e-16_ohm_m2": 17.8}, "ground_state": {"method": "r²SCAN", "program": "dft", "energy_above_hull_meV_per_atom": 41, "magnetic_order": "none"}, "notes_on_the_results": {"notes": ["The plasma frequency is 3.81 eV in the ab plane and 3.46 along c, with a root mean square of 3.69. On their own k-mesh, these sums have 0.50 states per eV and atom at the Fermi level.", "The resistivity times λ is 17.8 × 10⁻¹⁶ Ω m² in the ab plane and 16.4 along c, with a harmonic mean of 17.3."]}, "run_times": {"this_property": ["r²SCAN single point with band energies (10 atoms, 224 k-points, bands at 54 k-points): 15 s on 4 vCPUs (AMD EPYC).", "r²SCAN single point with band energies, 2 runs (10 atoms, 224 k-points): 10 s (bands at 120 k-points) and 15 s (bands at 320 k-points) on 16 vCPUs (AMD EPYC).", "BoltzTraP2, band interpolation and Boltzmann transport, 2 runs (10 atoms, 7 bands): 3 s (120 irreducible k-points) and 4 s (54 irreducible k-points) on 4 vCPUs (AMD EPYC).", "Together these used 8.1 vCPU-minutes."]}}